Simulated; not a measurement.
{"formula": "Ca3Ni7Sn2", "space_group": "R-3m", "property": "optical response and colour of a metal", "method": {"name": "r²SCAN", "program": "dft", "known_error": "In our tests on 21 metals, its reflectance near 633 nm missed the measured one by 4 percentage points in the median, but by 19 to 28 in copper, TiN and AuAl₂, and in an earlier test by 38 in VN."}, "notes": ["The spectrum is that of independent particles, without local fields or spin–orbit coupling. The free electrons' damping isn't calculated, but taken as 0.1 eV. The transitions between bands are smeared by 0.1 eV, and their lifetimes, which would smooth peaks and dips, are left out.", "A reflectance is a flat surface's at normal incidence, and the colour is that of its mirror reflection in daylight. They and ε are means over polarisations. The film is free-standing and has that mean ε, and the sunlight is AM1.5G. The sphere is far smaller than the wavelength, and a value for a range is a mean over photon energy.", "The lowest plasmon is taken as the first energy at which ε₁ rises through zero with an ε₂ under 2, or under 5 if that zero is sharp. The strongest peak of energy loss can lie far higher. Over 8 eV ε₁ often grazes zero, so the plasmon can be many eV wide, and another zero could have counted. Its energy hasn't been tested against measurement."], "structure": {"cell": {"a": 5.36, "c": 23.872}, "sites": [["Ca", "3a", 0, 0, 0], ["Ca", "6c", 0, 0, 0.1415], ["Ni", "3b", 0, 0, 0.5], ["Ni", "18h", 0.1582, 0.8418, 0.4186], ["Sn", "6c", 0, 0, 0.3295]], "relaxed_in": "r²SCAN", "starting_structure": "a calculated one from the Alexandria database"}, "values": {"unscreened_plasma_energy_of_free_electrons_eV": 3.18, "least_unscreened_plasma_energy_over_polarisations_eV": 1.97, "polarisation_of_plasmon_and_onset": "along c", "lowest_plasmon_eV": 12.32, "interband_onset_eV": null, "reflectance_percent": {"450 nm": 44, "550 nm": 54, "633 nm": 59, "650 nm": 60}, "permittivity_at_633_nm": {"ε1": -6.1, "ε2": 14}, "interband_ε2": {"0.5 eV": 87, "0.75 eV": 54, "1 eV": 40, "1.25 eV": 27, "1.5 eV": 22, "2 eV": 14, "3 eV": 8.8, "5 eV": 5.5}, "plasmonic_quality_−ε1/ε2_at_633_nm": 0.43, "colour_CIELAB": {"L*": 78, "a*": 2, "b*": 10, "C*": 10}, "sunlight_absorbed_by_an_opaque_piece_percent": 40, "daylight_through_a_10_nm_film_percent": 35, "width_of_hyperbolic_range_eV": 0.0, "absorption_of_a_small_sphere_in_water_um2_per_um3": {"400 to 700 nm": 23, "700 to 1350 nm": 5.1}, "mean_interband_ε2_from_800_to_2500_nm": 43}, "ground_state": {"method": "r²SCAN", "program": "dft", "energy_above_hull_meV_per_atom": 154, "magnetic_order": "none"}, "notes_on_the_results": {"notes": ["The free electrons' plasma energy is 3.18 eV (2.0 across c and 4.7 along c). The plasmon is given for light polarised along c, where the crystal conducts best. With the transitions between bands, the lowest plasmon lies at 12.32 eV, where that polarisation's ε₁ rises through zero and ε₂, with the free electrons' part, is 1.1.", "For light polarised along c, the ε₂ of the transitions between bands is already over 1 at 0.3 eV, the lowest energy that is looked at, so no onset is given. A clear window, in which it stays under 1 just above the plasmon, is looked for only where the plasmon lies under 5 eV.", "At 633 nm, by axis, ε is −4.0 + 15i across c and −10 + 12i along c. Depending on the polarisation, it reflects 55% across c and 67% along c, a contrast of 12 points.", "The absorption of a small sphere of it in water has no strong, clear peak between 0.5 and 5 eV, but rises to 88 μm² per μm³ by 5 eV. The sphere's plasmon needs ε₁ near −3.5 and a small ε₂.", "From 2.73 eV to 3.92 eV, ε₁ is negative for one polarisation and positive for another, and that is the widest of several such stretches. But to count as hyperbolic it has to be larger in size than ε₂ in both, and no such range is 0.05 eV wide. Within that stretch it comes nearest at 3.24 eV, where ε is 2.2 + 8.4i across c and −3.2 + 9.0i along c."]}, "run_times": {"this_property": ["r²SCAN single point with independent-particle optics (12 atoms, 320 k-points, 203 bands, k·p interpolation between the k-points): 5.0 min on 4 vCPUs (Intel Xeon)."]}}